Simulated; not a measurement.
{"formula": "CuAg9", "space_group": "Cmmm", "property": "electric field gradients and quadrupole couplings", "method": {"name": "r²SCAN", "program": "dft", "known_error": "In our tests on 74 crystals, 83 quadrupole couplings of various elements lay typically 10% from the measured ones, and within 25% four times in five, though small ones can be far off."}, "caution": "Some of these results are doubtful; see the notes after them.", "structure": {"cell": {"a": 4.068, "b": 20.311, "c": 4.054}, "sites": [["Cu", "2a", 0, 0, 0], ["Ag", "2c", 0.5, 0, 0.5], ["Ag", "4i", 0, 0.1986, 0], ["Ag", "4i", 0, 0.4043, 0], ["Ag", "4j", 0, 0.0957, 0.5], ["Ag", "4j", 0, 0.3015, 0.5]], "relaxed_in": "r²SCAN", "starting_structure": "a calculated one from the Open Quantum Materials Database"}, "values": {"sites": null}, "ground_state": {"method": "r²SCAN", "program": "dft", "energy_above_hull_meV_per_atom": 40, "magnetic_order": "none"}, "notes_on_the_results": {"notes": ["The gradients are for atoms at rest. Vzz is the tensor's principal value of largest size, in 10²¹ V/m², and η its asymmetry. C_Q is the size of eQVzz/h, for ⁶³Cu, which has spin 3/2 and Q = −220 mb (Stone, IAEA, INDC(NDS)-0833, 2021). A site's number counts its element's sites in the structure's order. None is given as a value, since a gradient at Cu didn't settle.", "The gradient at Cu didn't settle, since its Vzz of about +0.05 changes by 0.10 on a coarser mesh of k-points.", "Vzz at other sites: Ag1 −0.41, Ag2 +0.05, Ag3 −0.43, Ag4 −0.38, Ag5 −0.03. Vzz at Ag1, Ag3 and Ag4 is unsure, since it changes much with the k-points.", "At another element's site that isn't called unsure, a coarser mesh of k-points may change the gradient by up to a quarter, or by 0.04 × 10²¹ V/m² where it is small.", "The remaining notes are on the crystal's structure and ground state.", "Another structure of this formula, one from OQMD in space group P4/mmm, lies 10 meV per atom below the crystal."]}, "run_times": {"this_property": ["r²SCAN single point with electric field gradients, 2 runs (10 atoms): 21 s (1,152 k-points) and 25 s (2,340 k-points) on 16 vCPUs."]}}